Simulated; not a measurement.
{"formula": "Cu2MnIn", "space_group": "Fm-3m", "property": "relaxed structure and ground state", "method": {"name": "PBE", "program": "VASP 6.6.1", "in_general": "The crystal is relaxed with density functional theory in VASP, a plane-wave PAW code, using PBE, a GGA functional, with spin. DFT starts from a learned potential's guess (PET-MAD or PET-OMat) where that lies near the starting structure, and from the starting structure too where the guess goes far. A few collinear magnetic orders are tried wherever a moment survives, and the relaxation keeps the starting symmetry unless such an order lowers it. All this is at 0 K, for perfectly ordered crystals, without zero-point energy, spin–orbit coupling, a Hubbard U or long-range dispersion forces. VASP gives the energies, forces and stresses, and our own optimiser moves the atoms and the cell, with the stress corrected for the finite cutoff."}, "values": {"volume_Å3_per_atom": 14.94, "density_g_per_cm3": 8.25, "formation_energy_eV_per_atom": 0.085, "band_gap_eV": 0.0, "magnetic_order": "ferromagnetic", "net_spin_moment_μB_per_formula_unit": 3.73, "largest_atomic_spin_moment_μB": 3.64}, "structure": {"cell": {"a": 6.206}, "sites": [["Cu", "8c", 0.25, 0.25, 0.25], ["Mn", "4a", 0, 0, 0], ["In", "4b", 0.5, 0.5, 0.5]], "relaxed_in": "PBE", "starting_structure": "a measured one from the Crystallography Open Database", "before_relaxation": {"space_group": "Fm-3m", "cell": {"a": 6.187}, "sites": [["Cu", "8c", 0.25, 0.25, 0.25], ["Mn", "4a", 0, 0, 0], ["In", "4b", 0.5, 0.5, 0.5]]}}, "measured": ["Measured at an unlisted temperature: a = 6.187 Å (Physica Status Solidi, Sectio A: Applied Research 3, 959, 1970; COD 1524976). The relaxed volume is 0.9% larger."], "notes_on_the_results": {"notes": ["Relaxed Cu₂MnIn: space group Fm-3m, 4 atoms in the primitive cell, 14.94 Å³ per atom, 8.25 g/cm³", "Neighbours: Cu has 4 In at 2.69 Å, 4 Mn at 2.69 Å and 6 Cu at 3.10 Å. Mn has 8 Cu at 2.69 Å and 6 In at 3.10 Å. In has 8 Cu at 2.69 Å and 6 Mn at 3.10 Å.", "Formation energy: 0.085 eV per atom, from fcc Cu (space group Fm-3m), α-Mn (space group I-43m, taken as ferrimagnetic, unlike the real metal) and tetragonal In (space group I4/mmm).", "Magnetism: ferromagnetic, with a net moment of 3.73 μB per formula unit (μ₀M = 0.728 T). The moments within atomic spheres, whose radii are about 0.4 of each atom's shortest bond and so grow with it, are Mn 3.64, In −0.04 μB.", "This is the lowest state found from five collinear starts. On the structure relaxed from parallel spins, rougher runs with fewer k-points give the states these energies in meV per Mn, by the share of Mn–Mn pairs that are opposed: parallel, 0; 1/4 at 4.39 Å and half at 6.21 Å, +30; 2/3 at 4.39 Å and none at 6.21 Å, +85; half at 4.39 Å and all at 6.21 Å, +152. With each relaxed and with the full k-points, the best other state of short period lies 62 meV per Mn higher. An order that turns over less often, as with two layers up and two down, or unevenly, as with one spin in four, lies closer to parallel spins, at +30 meV per Mn with the full k-points, but isn't counted as the best other state. The list leaves out further states, from +157 up.", "Band gap (PBE): none, so it is a metal. The density of states at the Fermi level, averaged over about 0.1 eV, is 0.36 per eV per atom. Its spin polarisation is 13%, in favour of the minority spin."]}, "run_times": {"this_calculation": ["VASP, PBE single point, 7 runs (spin-polarised): from 16 s (4 atoms, 7×7×7 k-mesh, light settings) to 69 s (8 atoms, 392 k-points) on 16 vCPUs, summing to 4.0 min.", "VASP, PBE single point, 3 runs (16 atoms, spin-polarised): from 87 s (128 k-points, light settings) to 3.5 min (256 k-points) on 32 vCPUs, summing to 7.4 min.", "The learned potential PET-OMat, finite-difference Hessian to precondition DFT's relaxation, 4 runs: from 5 s (4 atoms) to 5 s (8 atoms) on 4 vCPUs (AMD EPYC), summing to 20 s.", "VASP, PBE relaxation, 4 runs (spin-polarised): from 58 s (4 atoms, 12×12×12 k-mesh, 2 steps) to 5.1 min (8 atoms, 245 k-points, 9 steps) on 16 vCPUs (AMD EPYC), summing to 9.9 min.", "VASP, PBE single point with band energies (4 atoms, 12×12×12 k-mesh, bands at 72 k-points, spin-polarised): 61 s on 16 vCPUs (AMD EPYC).", "Together these used 8.0 vCPU-hours."]}}